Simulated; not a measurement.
{"formula": "Sc4C2Sb", "space_group": "Cmcm", "property": "Mössbauer parameters", "of": {"nucleus": "121Sb"}, "method": {"name": "r²SCAN", "program": "dft", "known_error": "In our tests its isomer shifts missed 16 measured ones by 0.5 mm/s on average, and its quadrupole couplings missed 83 measured ones of various elements, three of them Sb's, by 10% in the median."}, "notes": ["The parameters are for atoms at rest. Velocities are for the γ ray of 37.13 keV.", "The hyperfine field rests on the calculated magnetic order, leaves out its orbital and dipolar parts, and isn't given as a value. At Sb in Pd₂MnSb it was 15% too large (Phys. Rev. C 13, OSTI 7362589).", "The isomer shift is against InSb, from the density at the nucleus by a straight line that is fitted to the measured shifts of 16 sites. In our tests that line put InSb itself at +0.47 mm/s, and not at zero. How well it ranks similar crystals hasn't been tested.", "Spin–orbit coupling is left out, which can move the gradients at and beside Sb. In our tests it moved some heavy elements' by next to nothing, and Bi's in Bi₂Se₃ by over half.", "The remaining notes are on the crystal's structure and ground state.", "r²SCAN can give a metal moments that are too large, or that the real one lacks, and can choose the wrong order."], "caution": "Some of these results are doubtful; see the notes after them.", "structure": {"cell": {"a": 3.507, "b": 11.481, "c": 11.977}, "sites": [["Sc", "4a", 0, 0, 0], ["Sc", "4c", 0, 0.411, 0.25], ["Sc", "8f", 0, 0.2576, 0.5997], ["C", "8f", 0, 0.365, 0.0583], ["Sb", "4c", 0, 0.1097, 0.25]], "relaxed_in": "r²SCAN", "starting_structure": "a calculated one from the Alexandria database"}, "values": {"sites": {"Sb": {"isomer_shift_mm_per_s": 1.21, "quadrupole_coupling_mm_per_s": null, "contact_hyperfine_field_T": null}}}, "ground_state": {"method": "r²SCAN", "program": "dft", "energy_above_hull_meV_per_atom": 31, "magnetic_order": "antiferromagnetic"}, "notes_on_the_results": {"notes": ["At Sb the quadrupole coupling comes out as 2.92 mm/s in size. That isn't given as a value, since a coarser mesh of k-points changes it by 0.78 mm/s.", "At Sb the calculation gives a contact hyperfine field of size 0.6 T."]}, "run_times": {"this_property": ["r²SCAN single point with electric field gradients, 2 runs (28 atoms, spin-polarised): 57 s (108 k-points) and 1.9 min (240 k-points) on 16 vCPUs (AMD EPYC)."]}}